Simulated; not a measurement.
{"formula": "RhAu5Zn6", "space_group": "Immm", "property": "plasma frequency and Fermi velocity", "method": {"name": "r²SCAN", "program": "The DFT code and BoltzTraP2 26.3.1", "known_error": "In our tests on 28 metals, its plasma frequencies missed the measured ones by 13% in the median and were mostly too high, most of all in the magnets Fe and FeSn, at 1.7 and 2.6 times the measured."}, "notes": ["BoltzTraP2 interpolated the bands from 1331 irreducible k-points. The sums over the Fermi surface are at 300 K, without spin–orbit coupling. The plasma frequency is Drude's, unscreened. All electrons are taken to have one mean free path λ, which isn't calculated. Correlations that make electrons heavier are left out."], "values": {"plasma_frequency_eV": 6.92, "rms_fermi_velocity_1e5_m_per_s": 9.58, "resistivity_times_mean_free_path_1e-16_ohm_m2": 10.3, "lowest_plasma_frequency_eV": 6.34, "highest_plasma_frequency_eV": 7.21, "resistivity_times_mean_free_path_along_best_axis_1e-16_ohm_m2": 9.19, "resistivity_times_mean_free_path_along_worst_axis_1e-16_ohm_m2": 12.3}, "structure": {"cell": {"a": 4.464, "b": 6.068, "c": 13.473}, "sites": [["Rh", "2a", 0, 0, 0], ["Au", "2d", 0.5, 0, 0.5], ["Au", "4i", 0, 0, 0.3312], ["Au", "4j", 0.5, 0, 0.1689], ["Zn", "4h", 0, 0.2627, 0.5], ["Zn", "8l", 0, 0.244, 0.1608]], "relaxed_in": "r²SCAN", "starting_structure": "a calculated one from the Alexandria database"}, "ground_state": {"method": "r²SCAN", "program": "dft", "energy_above_hull_meV_per_atom": 29, "magnetic_order": "none"}, "notes_on_the_results": {"notes": ["The plasma frequency is 7.21 eV along b, 7.16 along a and 6.34 along c, with a root mean square of 6.92. On their own k-mesh, these sums have 0.30 states per eV and atom at the Fermi level.", "The resistivity times λ is 9.19 × 10⁻¹⁶ Ω m² along b, 9.81 along a and 12.3 along c, with a harmonic mean of 10.3."]}, "run_times": {"this_property": ["r²SCAN single point with band energies, 8 runs (12 atoms, 243 k-points): from 12 s (bands at 77 k-points) to 28 s (bands at 666 k-points) on 16 vCPUs (AMD EPYC), summing to 2.9 min.", "BoltzTraP2, band interpolation and Boltzmann transport, 4 runs (12 atoms, 7 bands): from 16 s (192 irreducible k-points) to 23 s (1,331 irreducible k-points) on 4 vCPUs (AMD EPYC), summing to 74 s.", "Together these used 51 vCPU-minutes."]}}